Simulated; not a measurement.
{"formula": "MgSnAsP", "space_group": "I2_12_12_1", "property": "orbital make-up of the electronic states", "method": {"name": "r²SCAN+rVV10, with Löwdin's projections of the states", "program": "our DFT code", "known_error": "In our tests on 61 crystals, our DFT code and VASP agreed within 0.05 eV on a centre and 1 point on a share nine times in ten, but another choice of orbitals often changes a share by 10 to 60% of itself, and typically moves a centre by 0.1 eV, or by 0.3 for an early metal's d and 0.7 for a metal's p."}, "notes": ["Our DFT code projects the states on free atoms' orbitals, made orthogonal by Löwdin's method, and our own script averages over energy, so counts and shares are approximate.", "A shell's centre is the mean energy of the middle 80% of its filled states, over all its element's atoms, and its marks are the means around their 10% and 90% points. Its count includes its share of the bonds, so a formally empty shell has one too.", "Energies are from the valence-band top, and states are counted down to −17 eV. A shell may have gaps between its marks, so its centre is a mean and needn't be a level. Weight in a distant band can pull a mark far out, and the centre too.", "The shares of the highest filled and the lowest empty state are means over any states that are degenerate with them. Those within 0.3 eV can differ, since a flatter band nearby can outweigh that state.", "The rest of the states lies in shells that aren't named, such as most elements' outer s, or in no orbital, as between the atoms. At the lowest empty state it is so large that the named shells are a poor description. Most metals' empty p shells aren't projected on, so their neighbours' counts and shares take in part of that weight.", "These states are calculated without spin–orbit coupling, which would split Sn 5p.", "The remaining notes are on the crystal's structure and ground state.", "The gap in r²SCAN+rVV10 is typically 20 to 30% too narrow, by our tests."], "structure": {"cell": {"a": 5.931, "b": 6.012, "c": 11.677}, "sites": [["Mg", "4c", 0, 0.25, 0.1169], ["Sn", "4c", 0, 0.25, 0.6236], ["As", "4a", 0.7562, 0, 0.25], ["P", "4b", 0.25, 0.9916, 0]], "relaxed_in": "r²SCAN+rVV10", "starting_structure": "a calculated one from the Open Quantum Materials Database"}, "values": {"filled_shells": {"Sn 5s": {"electrons_per_atom": 1.3, "centre_eV": -7.87, "lower_mark_eV": -11.5, "upper_mark_eV": -5.1}, "Sn 5p": {"electrons_per_atom": 2.2, "centre_eV": null, "lower_mark_eV": null, "upper_mark_eV": -1.5}, "As 4s": {"electrons_per_atom": 1.7, "centre_eV": -10.22, "lower_mark_eV": -11.5, "upper_mark_eV": -5.6}, "As 4p": {"electrons_per_atom": 4.1, "centre_eV": -1.97, "lower_mark_eV": -4.8, "upper_mark_eV": -0.5}, "P 3p": {"electrons_per_atom": 4.2, "centre_eV": -2.16, "lower_mark_eV": -5.0, "upper_mark_eV": -0.6}}, "shares_within_0.3_eV_of_the_valence_band_top_percent": {"As 4p": 50, "P 3p": 43, "Sn 5p": 3, "the rest": 3}, "shares_within_0.3_eV_of_the_conduction_band_bottom_percent": {"Sn 5s": 23, "P 3p": 16, "As 4p": 14, "As 4s": 9, "Sn 5p": 2, "the rest": 37}, "shares_of_the_highest_filled_state_percent": {"P 3p": 50, "As 4p": 45, "Sn 5p": 2, "the rest": 3}, "shares_of_the_lowest_empty_state_percent": {"Sn 5s": 24, "As 4s": 12, "As 4p": 11, "P 3p": 10, "the rest": 43}}, "ground_state": {"method": "r²SCAN+rVV10", "program": "our DFT code", "energy_above_hull_meV_per_atom": 3, "magnetic_order": "none"}, "notes_on_the_results": {"notes": ["Part of Sn 5p lies far down, among the s bands, which pull its lower mark down to −10.3 eV, and can pull its centre too, which comes out at −4.26 eV, so neither is given as a value."]}, "run_times": {"this_property": ["Our DFT code, r²SCAN+rVV10 single point with density of states (8 atoms, 5×5×5 k-mesh, 11×11×11 k-mesh for the density of states): 16 s on 16 vCPUs (AMD EPYC)."]}}